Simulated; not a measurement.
{"formula": "Cu2Au7Al2", "space_group": "C2/m", "property": "electric field gradients and quadrupole couplings", "method": {"name": "r²SCAN", "program": "dft", "known_error": "These runs use's own PAW data, which differ from the ground state's."}, "notes": ["The gradients are for atoms at rest. Vzz is the tensor's principal value of largest size. A coupling is the size of eQVzz/h, for the isotope's tabulated quadrupole moment Q (Stone, IAEA, INDC(NDS)-0833, 2021). A site's number counts its element's sites in the structure's order.", "Spin–orbit coupling is left out, which can move the gradients at and beside Au. In our tests it moved some heavy elements' by next to nothing, and Bi's in Bi₂Se₃ by over half."], "caution": "Some of these results are doubtful; see the notes after them.", "values": {"sites": {"Cu": {"Vzz_1e21_V_per_m2": 1.34, "asymmetry": 0.56, "isotope": "63Cu", "quadrupole_coupling_size_MHz": 7.11, "highest_NQR_line_MHz": 3.73}, "Au1": {"Vzz_1e21_V_per_m2": 16.5, "asymmetry": 0.81, "Vzz_axis": "along a", "isotope": "197Au", "quadrupole_coupling_size_MHz": 218, "highest_NQR_line_MHz": 121}, "Au2": {"Vzz_1e21_V_per_m2": -12.4, "asymmetry": 0.47, "Vzz_axis": "along b", "isotope": "197Au", "quadrupole_coupling_size_MHz": 164, "highest_NQR_line_MHz": 84.9}, "Au3": {"Vzz_1e21_V_per_m2": -11.5, "asymmetry": 0.96, "Vzz_axis": "at 87° to its shortest bond (to Cu)", "isotope": "197Au", "quadrupole_coupling_size_MHz": 153, "highest_NQR_line_MHz": 87.1}, "Al": {"Vzz_1e21_V_per_m2": -1.2, "asymmetry": 0.27, "isotope": "27Al", "quadrupole_coupling_size_MHz": 4.25, "highest_NQR_line_MHz": 1.26}}}, "structure": {"cell": {"a": 5.512, "b": 8.051, "c": 8.755, "beta": 107.34}, "sites": [["Cu", "4g", 0, 0.245, 0], ["Au", "2c", 0, 0, 0.5], ["Au", "4i", 0.3198, 0, 0.1246], ["Au", "8j", 0.1642, 0.2508, 0.3224], ["Al", "4i", 0.1529, 0, 0.8181]], "relaxed_in": "r²SCAN", "starting_structure": "a calculated one from the Alexandria database"}, "ground_state": {"method": "r²SCAN", "program": "dft", "energy_above_hull_meV_per_atom": 39, "magnetic_order": "none"}, "notes_on_the_results": {"notes": ["At Au2, a coarser mesh of k-points changes the gradient by 8%.", "At Au3, a coarser mesh of k-points changes the gradient by 5%.", "By Löwdin's projections in the DFT code, Au1's d orbitals hold 9.72 electrons, and dxy + dx²−y² − (dxz + dyz)/2 − dz² is −0.08, with z along the axis of Vzz; Au2's d orbitals hold 9.69 electrons, and dxy + dx²−y² − (dxz + dyz)/2 − dz² is −0.04, with z along the axis of Vzz; Au3's d orbitals hold 9.71 electrons, and dxy + dx²−y² − (dxz + dyz)/2 − dz² is +0.04, with z along the axis of Vzz. These counts move charge from anions to cations, so they compare only between sites with like neighbours, and to about 0.03 electron. A positive imbalance makes Vzz more positive, but uneven p orbitals, which aren't counted, often outweigh it.", "The gradient at Au1, Au2 and Au3 is less sure than the known error says. Those of linear gold(I) were 11 to 38% too small, and those of square-planar gold(III) up to 1.9 mm/s off, most of all where the measured one is near zero.", "At Cu and Al, a coarser mesh of k-points may change the gradient by up to a quarter, or by 0.04 × 10²¹ V/m² where it is small.", "Where the asymmetry is near 1, Vzz's sign and axis say little."]}, "run_times": {"this_property": ["r²SCAN single point with electric field gradients (11 atoms, 1,152 k-points): 48 s on 16 vCPUs (Intel Xeon).", "r²SCAN single point with electric field gradients on a coarser k-mesh as a check (11 atoms, 480 k-points): 65 s on 4 vCPUs (Intel Xeon).", "r²SCAN single point (11 atoms, 480 k-points): 34 s on 16 vCPUs (Intel Xeon).", "Together these used 26 vCPU-minutes."]}}